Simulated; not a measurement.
{"formula": "Ni3Pt", "space_group": "Cmcm", "property": "electric field gradients and quadrupole couplings", "method": {"name": "r²SCAN", "program": "our DFT code", "known_error": "In our tests on 74 crystals, none a known magnet or with a U, 83 quadrupole couplings lay typically 10% from the measured ones, but small ones can be far off, and in four salts with nearly degenerate d orbitals Fe's Mössbauer splittings were mostly 1.6 to 3 times too large."}, "notes": ["The gradients are for atoms at rest. Vzz is the tensor's principal value of largest size. A coupling is the size of eQVzz/h, for the isotope's tabulated quadrupole moment Q (Stone, IAEA, INDC(NDS)-0833, 2021). A site's number counts its element's sites in the structure's order. The gradients are calculated with harder PAW data than usual, which can change the gradients at elements other than Pt by about a tenth.", "Spin–orbit coupling is left out, which can move the gradients at and beside Pt. In our tests it moved some heavy elements' by next to nothing, and Bi's in Bi₂Se₃ by over half.", "The gradient at Pt is what is left of large parts that cancel. In our repeats of gradients over 0.3 × 10²¹ V/m² that passed our other checks, our DFT code's and VASP's sizes differed by over a quarter at 3 of 36 sites of Pd and 12 of 55 of Pt.", "The gradients are those of the magnetic state, whose order, uneven filling of the orbitals or slight distortion can give a site a gradient or an asymmetry that the structure's symmetry forbids. Where it makes a site's atoms differ, the largest is given. An NQR line leaves out the hyperfine field of that order, which would split it.", "The remaining notes are on the crystal's structure and ground state.", "r²SCAN can give a metal moments that are too large, or that the real one lacks, and can choose the wrong order."], "caution": "Some of these results are doubtful; see the notes after them.", "values": {"sites": {"Ni1": {"Vzz_1e21_V_per_m2": -2.23, "asymmetry": 0.24, "isotope": "61Ni", "quadrupole_coupling_size_MHz": 8.75, "highest_NQR_line_MHz": 4.42}, "Ni2": {"Vzz_1e21_V_per_m2": 2.21, "asymmetry": 0.19, "isotope": "61Ni", "quadrupole_coupling_size_MHz": 8.65, "highest_NQR_line_MHz": 4.35}}}, "structure": {"cell": {"a": 5.112, "b": 8.814, "c": 4.252}, "sites": [["Ni", "4c", 0, 0.0916, 0.25], ["Ni", "8g", 0.2451, 0.8401, 0.25], ["Pt", "4c", 0, 0.5941, 0.25]], "relaxed_in": "r²SCAN", "starting_structure": "a calculated one from the Alexandria database"}, "ground_state": {"method": "r²SCAN", "program": "our DFT code", "energy_above_hull_meV_per_atom": 76, "magnetic_order": "ferromagnetic"}, "notes_on_the_results": {"notes": ["At Pt, a coarser mesh of k-points changes the gradient by 13%.", "By Löwdin's projections, Pt's d orbitals hold 9.03 electrons, and dxy + dx²−y² − (dxz + dyz)/2 − dz² is −0.01, with z along the axis of Vzz. These counts move charge from anions to cations, so they compare only between sites with like neighbours, and to about 0.03 electron. A positive imbalance makes Vzz more positive, but uneven p orbitals, which aren't counted, often outweigh it.", "The gradient at Ni1 and Ni2 is less sure than the known error says. In our repeats of gradients over 0.3 × 10²¹ V/m² that passed our other checks, our DFT code's and VASP's sizes differed by over a quarter at 17 of 48 sites of Ni and 12 of 44 of Ir, against 4% of all others.", "At Ni1 and Ni2, a coarser mesh of k-points may change the gradient by up to a quarter, or by 0.04 × 10²¹ V/m² where it is small.", "The remaining notes are on the crystal's structure and ground state.", "The crystal lies 76 meV per atom above another structure of this formula, one from the Materials Project in space group Pm-3m."]}, "run_times": {"this_property": ["Our DFT code, r²SCAN single point with electric field gradients, 2 runs (8 atoms, spin-polarised, 800 eV cutoff): 2.3 min (2,016 k-points) and 3.9 min (4,320 k-points) on 16 vCPUs (AMD EPYC).", "Our DFT code, r²SCAN single point (8 atoms, 1,000 k-points, spin-polarised): 62 s on 16 vCPUs (AMD EPYC).", "Together these used 1.9 vCPU-hours."]}}